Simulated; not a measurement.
{"formula": "Li4Al3Ge3O12I", "space_group": "P-43n", "property": "orbital make-up of the electronic states", "method": {"name": "r²SCAN, with Löwdin's projections of the states", "program": "our DFT code", "known_error": "In our tests on 61 crystals, our DFT code and VASP agreed within 0.05 eV on a centre and 1 point on a share nine times in ten, but another choice of orbitals often changes a share by 10 to 60% of itself, and typically moves a centre by 0.1 eV, or by 0.3 for an early metal's d and 0.7 for a metal's p."}, "notes": ["Our DFT code projects the states on free atoms' orbitals, made orthogonal by Löwdin's method, and our own script averages over energy, so counts and shares are approximate.", "A shell's centre is the mean energy of the middle 80% of its filled states, over all its element's atoms, and its marks are the means around their 10% and 90% points. Its count includes its share of the bonds, so a formally empty shell has one too.", "What a shell has below the lowest energy that is counted, as in the 2s bands of N, O and F, is left out, so its count can be short.", "Energies are from the valence-band top, and states are counted down to −12 eV, or −17 for Ge 4s. A shell may have gaps between its marks, so its centre is a mean and needn't be a level. Weight in a distant band can pull a mark far out, and the centre too.", "The shares of the highest filled and the lowest empty state are means over any states that are degenerate with them. Those within 0.3 eV can differ, since a flatter band nearby can outweigh that state.", "These states are calculated without spin–orbit coupling, which would split I 5p.", "The remaining notes are on the crystal's structure and ground state.", "The gap in r²SCAN is typically 20 to 30% too narrow, by our tests.", "With spin–orbit coupling a gap in r²SCAN is usually too narrow, so it needn't be nearer the real one than the gap without."], "caution": "Some of these results are doubtful; see the notes after them.", "structure": {"cell": {"a": 8.725}, "sites": [["Li", "8e", 0.1897, 0.1897, 0.1897], ["Al", "6c", 0.25, 0.5, 0], ["Ge", "6d", 0.25, 0, 0.5], ["O", "24i", 0.0926, 0.3602, 0.6404], ["I", "2a", 0, 0, 0]], "relaxed_in": "r²SCAN", "starting_structure": "a calculated one from the Materials Project"}, "values": {"filled_shells": {"Al 3p": {"electrons_per_atom": 0.7, "centre_eV": -4.02, "lower_mark_eV": -6.2, "upper_mark_eV": -2.2}, "Ge 4s": {"electrons_per_atom": 0.5, "centre_eV": -7.84, "lower_mark_eV": -8.1, "upper_mark_eV": -7.0}, "Ge 4p": {"electrons_per_atom": 1.0, "centre_eV": -4.8, "lower_mark_eV": -5.8, "upper_mark_eV": -3.2}, "O 2p": {"electrons_per_atom": 5.2, "centre_eV": -3.09, "lower_mark_eV": -6.0, "upper_mark_eV": -1.6}, "I 5p": {"electrons_per_atom": 5.6, "centre_eV": -0.05, "lower_mark_eV": -0.3, "upper_mark_eV": 0.0}}, "shares_within_0.3_eV_of_the_valence_band_top_percent": {"I 5p": 90, "O 2p": 5, "the rest": 4}, "shares_within_0.3_eV_of_the_conduction_band_bottom_percent": {"Ge 4s": 15, "O 2p": 10, "Al 3p": 1, "I 5p": 1, "the rest": 73}, "shares_of_the_highest_filled_state_percent": {"I 5p": 91, "O 2p": 7, "the rest": 2}, "shares_of_the_lowest_empty_state_percent": {"Ge 4s": 15, "O 2p": 8, "the rest": 77}}, "ground_state": {"method": "r²SCAN", "program": "our DFT code", "energy_above_hull_meV_per_atom": 0, "magnetic_order": "none"}, "notes_on_the_results": {"notes": ["The rest of the states lies in shells that aren't named, such as most elements' outer s, or in no orbital, as between the atoms. At the conduction-band bottom it is so large that the named shells are a poor description. Most metals' empty p shells aren't projected on, so their neighbours' counts and shares take in part of that weight.", "The remaining notes are on the crystal's structure and ground state.", "The competing phase LiI in space group P6_3mc has its ions in tetrahedra, and isn't the usual form, which is rock salt.", "The ground state's band edges weren't searched for again with spin–orbit coupling, so its gap with that may be too wide."]}, "run_times": {"this_property": ["Our DFT code, r²SCAN single point with density of states (46 atoms, 3×3×3 k-mesh, 7×7×7 k-mesh for the density of states): 65 s on 16 vCPUs (AMD EPYC)."]}}